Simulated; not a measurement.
{"formula": "CaAu3Ga2", "space_group": "P6_3/mmc", "property": "Bader charges", "method": {"name": "r²SCAN, with Bader's analysis of the density", "program": "our DFT code", "known_error": "In our tests on over 100 crystals, our DFT code's and VASP's mean charges of an element differed by 0.01 e in the median, and by about 0.3 e at most, in perchlorates, where our DFT code's match a calculation with all the electrons."}, "notes": ["Sites are numbered by element in the order of the structure's list, and are given only where an element's atoms differ by 0.05 e or more.", "A Bader charge is not an oxidation state: in a salt it's usually smaller, and in an alloy it also counts how the atoms share the space.", "Our own script averages the atoms' charges, and gives any maximum of the density on a bond between two like atoms of a non-metal or metalloid to those atoms.", "Electrons between the atoms, as in an electride, count as an atom's unless the density has a maximum there.", "The values leave out spin–orbit coupling."], "structure": {"cell": {"a": 4.488, "c": 13.338}, "sites": [["Ca", "2b", 0, 0, 0.25], ["Au", "2a", 0, 0, 0], ["Au", "4f", "1/3", "2/3", 0.1117], ["Ga", "4f", "1/3", "2/3", 0.6011]], "relaxed_in": "r²SCAN", "starting_structure": "a calculated one from the Alexandria database"}, "values": {"mean_charges_e": {"Ca": 1.45, "Au": -0.76, "Ga": 0.41}, "charges_of_unlike_sites_e": {"Au1": -0.44, "Au2": -0.92}, "mean_basin_volumes_Å3": {"Ca": 13.6, "Au": 23.4, "Ga": 16.3}}, "ground_state": {"method": "r²SCAN", "program": "our DFT code", "energy_above_hull_meV_per_atom": 52, "magnetic_order": "none"}, "run_times": {"this_property": ["Our DFT code, r²SCAN single point with Bader charges (12 atoms, 484 k-points): 41 s on 4 vCPUs (Intel Xeon)."]}}